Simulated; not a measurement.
{"formula": "NiWO4", "space_group": "P2/c", "property": "a calculation that gave no result", "of": "the optical frequencies, with the atoms that move in each", "method": {"name": "lattice dynamics at Γ, starting from the crystal as relaxed in revTPSS", "program": "VASP 6.6.1", "in_general": "The harmonic frequencies at the zone centre of the primitive cell are calculated in the ground state's own method and magnetic order, for a metal or an insulator. They leave out the longitudinal shift, anharmonicity and the rest of the zone, so they can't show that a crystal is stable. Against 15 or more crystals' measurements, r²SCAN's and HSE06's highest frequency was typically 2 or 3% off, more if soft. Our DFT code gives the force constants, or VASP the forces on displaced atoms, from which our own scripts take them. The scripts impose the crystal's symmetry and the acoustic sum rule, and find the modes."}, "notes": ["Its times may leave out other runs that it had begun."], "structure": {"cell": {"a": 4.579, "b": 5.657, "c": 4.906, "beta": 89.78}, "sites": [["Ni", "2e", 0, 0.155, 0.25], ["W", "2f", 0.5, 0.6789, 0.25], ["O", "4g", 0.2396, 0.1205, 0.594], ["O", "4g", 0.2771, 0.3915, 0.0713]], "relaxed_in": "revTPSS", "starting_structure": "a measured one from the Crystallography Open Database"}, "notes_on_the_results": {"notes": ["VASP's energy converged, but its forces still moved by over 0.0005 eV/Å between restarts, which our script counted as an unconverged SCF. That test of ours is probably too strict here."]}, "run_times": {"this_calculation": ["VASP, revTPSS forces in one displaced cell for Γ phonons, 4 runs (24 atoms, 75 k-points, spin-polarised): 15 to 20 min each on 16 vCPUs, summing to 67 min.", "VASP, revTPSS forces in one displaced cell for Γ phonons, with its SCF unconverged (24 atoms, 75 k-points, spin-polarised): 37 min on 16 vCPUs (AMD EPYC).", "Together these used 28 vCPU-hours."]}}